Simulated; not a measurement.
{"formula": "FeIr3", "space_group": "Pm-3m", "property": "magnetocrystalline anisotropy and orbital moments", "method": {"name": "r²SCAN with spin–orbit coupling, in the projected form, by second variation, summed by tetrahedra", "program": "dft", "known_error": "On 20 ferromagnetic metals in our tests, given their measured structures and orders, it had the measured easy direction for 16 and the anisotropy constant within a factor of two for 10, but another order can reverse its sign. r²SCAN has no unique form for spins that can tilt. On 60 random magnets with small cells, in the DFT code but with smearing, older PAW data and coarser k-meshes, the spin–orbit part in its multicollinear form, which we trust less, differed from the projected form's by a median of 21%, and had the other sign for 6. In the projected form, second variation came within 10% of self-consistent runs for 56 of the 58 of those that had both."}, "notes": ["With so heavy an element, second variation can be a third off a self-consistent result.", "The anisotropy is for 0 K, and includes the dipolar energy. We haven't tested the orbital moments against measurements.", "The remaining notes are on the crystal's structure and ground state.", "r²SCAN puts the magnetic metals Cr, Fe and Co too low in energy beside many of their compounds, so one that has been made can seem unstable, most of all where that element is among its competing phases.", "r²SCAN can give a metal moments that are too large, or that the real one lacks, and can choose the wrong order."], "caution": "The crystal's structure or ground state is in some doubt; see the notes after the results.", "values": {"anisotropy_constant_MJ_per_m3": -23.2, "anisotropy_energy_meV_per_magnetic_atom": -8.0, "easy_plane_at_right_angles_to": "c", "direction_is_clear_of_the_k_point_error": true, "orbital_moments_μB": {"spins along c": {"Fe": 0.107, "Ir": -0.033}, "spins along a": {"Fe": 0.084, "Ir": -0.034}}}, "structure": {"cell": {"a": 3.806}, "sites": [["Fe", "1a", 0, 0, 0], ["Ir", "3c", 0, 0.5, 0.5]], "relaxed_in": "r²SCAN", "starting_structure": "a calculated one from the Materials Project"}, "ground_state": {"method": "r²SCAN", "program": "dft", "energy_above_hull_meV_per_atom": 31, "magnetic_order": "antiferromagnetic"}, "notes_on_the_results": {"notes": ["In the calculated order, spins are opposed in 1/3 of the Fe–Fe pairs at 3.81 Å and in 2/3 at 5.38 Å. The real crystal's pattern can be another.", "Spin–orbit coupling is added to the collinear state by second variation. In r²SCAN the spin moments within atomic spheres are Fe ±3.21; Ir ±0.10 and 0.00 μB.", "The spins lie in the plane at right angles to c. Along c they cost 7.99 meV per magnetic atom more, so K = −23.24 MJ/m³, to within about 0.61 from the k-points and how they are summed. The order has less symmetry than the crystal, and this is for the domain whose spins are reversed by the shortest step along c and kept by that along a.", "In meV per magnetic atom, the energy along a less that along c is made of −7.69 from spin–orbit coupling in second variation with smearing, −0.23 from removing the smearing and −0.07 from the dipolar fields between the atoms (without a sample's shape). Half the change in each element's spin–orbit energy is Fe +0.51, Ir −7.19. That splits what two elements cause together equally between them, and would add up to the first part if second order were exact.", "Orbital moments are means over a site's atoms, projected on orthogonalised (Löwdin) atomic orbitals, in second variation, and positive where parallel to the atom's spin.", "The dipolar part is summed over the spin density of the run without spin–orbit coupling. It leaves out each atom's field on itself, taking an atom to be all the points that lie nearest to it.", "In its projected form, r²SCAN sees the spin density only along the direction that is being tested, so a tilt of the spins away from that direction has no exchange field.", "The finest k-mesh has 3,456 points. The directions' energies are summed on it by tetrahedra, which have no smearing but converge more slowly with the k-mesh. The density, the spin and orbital moments and the elements' shares have a Gaussian smearing of 0.1 eV. The PAW data and the cutoff, of 627 eV, are the defaults of the DFT code.", "The remaining notes are on the crystal's structure and ground state.", "In its magnetic order, a distortion strains the crystal by up to 0.6%, which is averaged out in the structure that is given."]}, "run_times": {"this_property": ["r²SCAN single point (8 atoms, 432 k-points, spin-polarised): 26 s on 4 vCPUs (Intel Xeon).", "NumPy and SciPy, dipolar sum over the spin density: 4 s on 4 vCPUs (Intel Xeon).", "r²SCAN single point with force-theorem magnetic anisotropy, continued from the converged state (8 atoms, 432 k-points, 3,456-point k-mesh for the non-self-consistent bands, spin-polarised): 4.0 min on 4 vCPUs (Intel Xeon).", "Together these used 18 vCPU-minutes."]}}